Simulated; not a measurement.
{"material": "amorphous Ta₀.₆Zn₀.₄O₁.₆₃N₀.₁₈ on Ge", "family": "amorphous insulators on silicon, germanium and other cubic channels", "design": {"channel": "Ge", "host": "Ta", "guest": "Zn", "share": 0.4, "nitrogen": 0.1}, "what": "one periodic stack of amorphous Ta₀.₆Zn₀.₄O₁.₆₃N₀.₁₈ and Ge(001), with two interfaces", "formula": "Ta28Zn19Ge88N10O90", "method": "A stack is periodic, with two abrupt interfaces on Ge(001), and has no native oxide, interlayer, hydrogen or fixed charge. The insulator has just enough extra anions to take the electrons of the faces' cut bonds. The insulator was melted and quenched between the faces by the learned potential PET-MAD, with every mass set to 25 u, under restraints that keep the channel whole, its back bonds free of anions, the anions apart and the film unpolarised. Then r²SCAN relaxed it for up to about eight steps at one k-point, with the channel's inner planes held, and lined up the two sides by the potentials at their atoms. The insulator's edges are medians over 6 cells of the glass alone, which PET-MAD quenched and r²SCAN relaxed. They are from PBE0 with 1/ε∞ of exact exchange, in one snapshot of PET-MAD's zero-point and 300 K vibrations. The channel's edges are HSE06's at r²SCAN's lattice, with the valence edge raised as spin–orbit coupling raises r²SCAN's. The code is our DFT code, but for the channel's lattice and spin–orbit shift and the glass's ε∞, which are VASP's.", "check_against_measurements": {"summary": "This method failed its check, against internal photoemission from one group on 12 channels and photoemission from seven groups on silicon. Between channels, a change in the insulator's conduction edge over the channel's valence edge was 0.68 eV off (root mean square), where 0.5 was allowed and predicting no change gives 0.70. A change of insulator was 0.69 eV off for electrons, against 0.64, and 0.87 for holes, against 0.92. Without silica, both were about twice as far off as predicting no change. Against internal photoemission, the conduction edges of insulators other than silica lay 0.5 eV too low on silicon, on average, and 0.5 eV too high on germanium. Barriers for holes were 0.7 eV too high on average, and Al₂O₃'s and HfO₂'s on silicon 0.9 to 2.3 eV too high. Nine of the alloy channels weren't compared, SiGe among them. The channel's gap, which the barrier for electrons subtracts, is unchecked, as are the density, the permittivity and the bonds.", "properties": {}}, "caveats": ["The potential feels no long-range field, and it sets where the ions near the interface end up, and so the interface's dipole. Melting eight pairs again in r²SCAN moved their mean barriers by up to 0.7 eV, and the standard errors leave that out.", "A stack has a gap if r²SCAN gives it over 0.3 eV at its one k-point. The others are averaged in, and the mean is unsound if they are the majority.", "By our own rule, a cell is partly crystallised if its cations' strongest Bragg peak is over half a perfect crystal's. Glassy ones have 0.15 to 0.4 of it, and some lie between.", "The hybrid's gaps of these glasses can miss those of real films by about 2 eV either way. Silica's is 9.9 eV against a measured 8.9 (Afanas'ev and Stesmans, 2000)."], "this_stack": {"electron_barrier_ev": 1.55, "hole_barrier_ev": 2.852, "r2scan_gap_at_one_k_point_ev": 0.877}, "mean_of_all_stacks": {"electron_barrier_ev": 1.821, "hole_barrier_ev": 2.585, "percent_with_a_gap": 90.0}, "partly_crystallised": false, "strongest_bragg_peak_of_the_cations": 0.208, "mean_atom_of_the_channel_faces": {"bonds_to_insulator_anions": 2.188, "bonds_to_insulator_cations": 0.0, "bonds_along_the_face": 0.0, "share_with_under_four_bonds": 0.0}, "largest_force_left_ev_angstrom": 0.09, "quench_ps": 15.0, "structure_from_learned_potential": {"lattice_angstrom": [[11.361, 0.0, 0.0], [0.0, 11.361, 0.0], [0.0, 0.0, 32.376]], "sites_fractional": [["Ge", 0.0002, 0.036, 0.4433], ["Ge", 0.2368, 0.2328, 0.4442], ["Ge", 0.0095, 0.5186, 0.4319], ["Ge", 0.2156, 0.7215, 0.4396], ["Ge", 0.5161, 0.0136, 0.4312], ["Ge", 0.7152, 0.2187, 0.4422], ["Ge", 0.5188, 0.5274, 0.4369], ["Ge", 0.7366, 0.7497, 0.4342], ["Ge", 0.1247, 0.3669, 0.3968], ["Ge", 0.3655, 0.1251, 0.3953], ["Ge", 0.1122, 0.8798, 0.4004], ["Ge", 0.3674, 0.6255, 0.3951], ["Ge", 0.6211, 0.3725, 0.3973], ["Ge", 0.867, 0.1338, 0.395], ["Ge", 0.6246, 0.8779, 0.3884], ["Ge", 0.8724, 0.6321, 0.3915], ["Ge", 0.9979, 0.2514, 0.3515], ["Ge", 0.2448, 0.9949, 0.3532], ["Ge", 0.0008, 0.756, 0.3511], ["Ge", 0.248, 0.494, 0.3522], ["Ge", 0.4949, 0.2501, 0.3523], ["Ge", 0.7543, 0.0027, 0.3497], ["Ge", 0.495, 0.748, 0.3504], ["Ge", 0.7483, 0.4963, 0.3519], ["Ge", 0.125, 0.125, 0.307], ["Ge", 0.375, 0.375, 0.307], ["Ge", 0.125, 0.625, 0.307], ["Ge", 0.375, 0.875, 0.307], ["Ge", 0.625, 0.125, 0.307], ["Ge", 0.875, 0.375, 0.307], ["Ge", 0.625, 0.625, 0.307], ["Ge", 0.875, 0.875, 0.307], ["Ge", 0.0, 0.0, 0.2632], ["Ge", 0.25, 0.25, 0.2632], ["Ge", 0.0, 0.5, 0.2632], ["Ge", 0.25, 0.75, 0.2632], ["Ge", 0.5, 0.0, 0.2632], ["Ge", 0.75, 0.25, 0.2632], ["Ge", 0.5, 0.5, 0.2632], ["Ge", 0.75, 0.75, 0.2632], ["Ge", 0.125, 0.375, 0.2193], ["Ge", 0.375, 0.125, 0.2193], ["Ge", 0.125, 0.875, 0.2193], ["Ge", 0.375, 0.625, 0.2193], ["Ge", 0.625, 0.375, 0.2193], ["Ge", 0.875, 0.125, 0.2193], ["Ge", 0.625, 0.875, 0.2193], ["Ge", 0.875, 0.625, 0.2193], ["Ge", 0.0, 0.25, 0.1755], ["Ge", 0.25, 0.0, 0.1755], ["Ge", 0.0, 0.75, 0.1755], ["Ge", 0.25, 0.5, 0.1755], ["Ge", 0.5, 0.25, 0.1755], ["Ge", 0.75, 0.0, 0.1755], ["Ge", 0.5, 0.75, 0.1755], ["Ge", 0.75, 0.5, 0.1755], ["Ge", 0.125, 0.125, 0.1316], ["Ge", 0.375, 0.375, 0.1316], ["Ge", 0.125, 0.625, 0.1316], ["Ge", 0.375, 0.875, 0.1316], ["Ge", 0.625, 0.125, 0.1316], ["Ge", 0.875, 0.375, 0.1316], ["Ge", 0.625, 0.625, 0.1316], ["Ge", 0.875, 0.875, 0.1316], ["Ge", 1.0, 0.9995, 0.0867], ["Ge", 0.2507, 0.2516, 0.0871], ["Ge", 0.0059, 0.4986, 0.0864], ["Ge", 0.2505, 0.7491, 0.0868], ["Ge", 0.5053, 0.9984, 0.0894], ["Ge", 0.7489, 0.2532, 0.087], ["Ge", 0.5078, 0.4963, 0.0852], ["Ge", 0.7566, 0.7473, 0.0854], ["Ge", 0.1438, 0.3876, 0.0414], ["Ge", 0.3806, 0.1231, 0.048], ["Ge", 0.1199, 0.8699, 0.0426], ["Ge", 0.3896, 0.6327, 0.0447], ["Ge", 0.6356, 0.3753, 0.0377], ["Ge", 0.8783, 0.1324, 0.0453], ["Ge", 0.6411, 0.8899, 0.0457], ["Ge", 0.8849, 0.6203, 0.0402], ["Ge", 0.9938, 0.2735, 0.0051], ["Ge", 0.2733, 0.9786, 0.007], ["Ge", 0.0325, 0.7214, 0.9944], ["Ge", 0.275, 0.5177, 0.9962], ["Ge", 0.4973, 0.242, 0.0003], ["Ge", 0.748, 0.0262, 0.9984], ["Ge", 0.5121, 0.7701, 0.0048], ["Ge", 0.781, 0.4871, 0.9915], ["O", 0.2121, 0.0676, 0.8685], ["O", 0.9975, 0.6669, 0.846], ["O", 0.4451, 0.3851, 0.7871], ["Zn", 0.1384, 0.51, 0.5591], ["O", 0.1733, 0.1506, 0.7005], ["Ta", 0.8355, 0.4208, 0.5199], ["O", 0.4234, 0.5096, 0.7201], ["Zn", 0.9486, 0.0851, 0.8392], ["N", 0.7603, 0.8048, 0.4877], ["O", 0.1023, 0.4117, 0.6105], ["Ta", 0.3264, 0.1085, 0.7253], ["O", 0.4925, 0.4964, 0.49], ["Ta", 0.9608, 0.3268, 0.5992], ["O", 0.9127, 0.0117, 0.4901], ["O", 0.9268, 0.9198, 0.8567], ["O", 0.6263, 0.6412, 0.4494], ["O", 0.1626, 0.6349, 0.9811], ["Ta", 0.5507, 0.1209, 0.5526], ["O", 0.3945, 0.3742, 0.9882], ["O", 0.947, 0.9322, 0.7703], ["O", 0.0786, 0.0999, 0.7978], ["O", 0.5621, 0.3858, 0.9231], ["O", 0.594, 0.7957, 0.7555], ["O", 0.7426, 0.5521, 0.8467], ["Zn", 0.3973, 0.8611, 0.9257], ["Zn", 0.711, 0.7284, 0.8458], ["Ta", 0.2778, 0.7704, 0.8306], ["Ta", 0.3055, 0.1172, 0.9132], ["Zn", 0.0346, 0.2717, 0.692], ["Ta", 0.6823, 0.4412, 0.8874], ["O", 0.3703, 0.868, 0.9883], ["O", 0.7088, 0.0663, 0.545], ["Zn", 0.9088, 0.8374, 0.5121], ["Zn", 0.1636, 0.1816, 0.5402], ["O", 0.6049, 0.8453, 0.6787], ["O", 0.1067, 0.619, 0.4576], ["O", 0.1148, 0.1268, 0.4615], ["Ta", 0.2365, 0.0287, 0.8115], ["Ta", 0.5281, 0.9106, 0.7934], ["O", 0.185, 0.9387, 0.6242], ["N", 0.4333, 0.0084, 0.5406], ["N", 0.3707, 0.9166, 0.8166], ["N", 0.3066, 0.7583, 0.8919], ["O", 0.8842, 0.4081, 0.7269], ["O", 0.2714, 0.2324, 0.4999], ["O", 0.3182, 0.518, 0.9414], ["Zn", 0.585, 0.0931, 0.9234], ["O", 0.9989, 0.2101, 0.8731], ["O", 0.5904, 0.064, 0.7962], ["O", 0.7842, 0.2719, 0.4888], ["Ta", 0.6989, 0.7381, 0.7133], ["Zn", 0.1325, 0.5388, 0.6473], ["O", 0.2723, 0.7607, 0.4881], ["Ta", 0.5262, 0.3617, 0.7345], ["Zn", 0.7196, 0.9733, 0.4905], ["Ta", 0.4459, 0.8839, 0.6808], ["O", 0.8021, 0.3297, 0.8998], ["O", 0.3525, 0.6959, 0.781], ["O", 0.2474, 0.2765, 0.9218], ["O", 0.4479, 0.2023, 0.9472], ["Ta", 0.1304, 0.8027, 0.5928], ["O", 0.032, 0.2178, 0.956], ["Ta", 0.6592, 0.6818, 0.9341], ["Ta", 0.3502, 0.0026, 0.5987], ["N", 0.1448, 0.8578, 0.8184], ["Ta", 0.0423, 0.0389, 0.743], ["O", 0.4327, 0.244, 0.7131], ["O", 0.1054, 0.4193, 0.6976], ["O", 0.5088, 0.7481, 0.5318], ["O", 0.9371, 0.5947, 0.6892], ["O", 0.2178, 0.6057, 0.841], ["Ta", 0.3907, 0.3658, 0.9253], ["Zn", 0.3845, 0.6045, 0.8908], ["O", 0.356, 0.3598, 0.4481], ["O", 0.0263, 0.8258, 0.5504], ["O", 0.7644, 0.7698, 0.9023], ["O", 0.243, 0.1319, 0.5902], ["N", 0.772, 0.5421, 0.9371], ["N", 0.3193, 0.1694, 0.7859], ["Zn", 0.1358, 0.0972, 0.64], ["N", 0.0043, 0.7496, 0.9385], ["Ta", 0.3941, 0.8474, 0.5156], ["Ta", 0.3425, 0.3144, 0.825], ["N", 0.6251, 0.0948, 0.4624], ["O", 0.177, 0.6433, 0.5953], ["Zn", 0.8984, 0.8764, 0.9181], ["O", 0.6418, 0.6561, 0.993], ["Ta", 0.3079, 0.6193, 0.733], ["O", 0.8426, 0.8117, 0.7053], ["O", 0.2161, 0.9885, 0.75], ["O", 0.021, 0.7686, 0.6376], ["Zn", 0.8159, 0.5696, 0.7933], ["Zn", 0.9331, 0.6023, 0.9143], ["Ta", 0.6711, 0.1853, 0.8262], ["O", 0.7296, 0.5364, 0.5273], ["O", 0.3592, 0.036, 0.6671], ["O", 0.6293, 0.3394, 0.8433], ["O", 0.9754, 0.4875, 0.7926], ["O", 0.4493, 0.9072, 0.4643], ["O", 0.4036, 0.2222, 0.8685], ["O", 0.9001, 0.3799, 0.9778], ["O", 0.0553, 0.9246, 0.6978], ["O", 0.7356, 0.588, 0.7405], ["O", 0.677, 0.1125, 0.8756], ["Ta", 0.3866, 0.3723, 0.5059], ["Zn", 0.8264, 0.2653, 0.7543], ["O", 0.7058, 0.6323, 0.6663], ["O", 0.8568, 0.4108, 0.6395], ["Zn", 0.8591, 0.151, 0.5305], ["O", 0.4458, 0.9803, 0.7341], ["O", 0.4979, 0.1103, 0.6063], ["O", 0.4287, 0.8662, 0.6234], ["O", 0.1843, 0.3675, 0.8275], ["Ta", 0.9647, 0.314, 0.9125], ["O", 0.2775, 0.4526, 0.5355], ["O", 0.5409, 0.7993, 0.9492], ["O", 0.5646, 0.6007, 0.8957], ["O", 0.815, 0.976, 0.9543], ["O", 0.3808, 0.4422, 0.8698], ["O", 0.2322, 0.0407, 0.958], ["O", 0.5004, 0.2713, 0.5332], ["O", 0.8177, 0.746, 0.7994], ["O", 0.6509, 0.2823, 0.7623], ["O", 0.8112, 0.3111, 0.5662], ["O", 0.9169, 0.462, 0.4704], ["Ta", 0.968, 0.8088, 0.8151], ["O", 0.4368, 0.0138, 0.9069], ["O", 0.6408, 0.4062, 0.6932], ["O", 0.3626, 0.7535, 0.699], ["O", 0.827, 0.18, 0.8082], ["O", 0.9713, 0.4627, 0.5516], ["O", 0.0068, 0.2121, 0.5542], ["Ta", 0.7849, 0.4906, 0.6842], ["Ta", 0.004, 0.768, 0.6961], ["Zn", 0.166, 0.7282, 0.9219], ["O", 0.2765, 0.8661, 0.5619], ["Zn", 0.6489, 0.6764, 0.5123], ["O", 0.5887, 0.8367, 0.8382], ["O", 0.02, 0.7022, 0.7531], ["O", 0.6298, 0.1195, 0.9804], ["O", 0.0011, 0.2043, 0.6376], ["Ta", 0.0343, 0.525, 0.7354], ["N", 0.0284, 0.465, 0.8928], ["Ta", 0.0882, 0.5072, 0.839], ["O", 0.1584, 0.6433, 0.695], ["O", 0.1898, 0.5302, 0.7623], ["O", 0.9412, 0.1625, 0.726]]}, "structure_after_r2scan": {"lattice_angstrom": [[11.361, 0.0, 0.0], [0.0, 11.361, 0.0], [0.0, 0.0, 32.376]], "sites_fractional": [["Ge", 0.998, 0.0335, 0.4427], ["Ge", 0.2351, 0.2304, 0.4435], ["Ge", 0.0075, 0.5169, 0.4312], ["Ge", 0.2134, 0.7194, 0.4383], ["Ge", 0.515, 0.0113, 0.431], ["Ge", 0.7134, 0.216, 0.442], ["Ge", 0.5161, 0.5246, 0.4367], ["Ge", 0.7338, 0.7458, 0.4344], ["Ge", 0.123, 0.3658, 0.3971], ["Ge", 0.364, 0.1225, 0.3958], ["Ge", 0.1106, 0.8781, 0.4005], ["Ge", 0.3663, 0.624, 0.3953], ["Ge", 0.6183, 0.3705, 0.3982], ["Ge", 0.8647, 0.132, 0.3949], ["Ge", 0.624, 0.8762, 0.3887], ["Ge", 0.8701, 0.6302, 0.3914], ["Ge", 0.997, 0.2503, 0.351], ["Ge", 0.2439, 0.9938, 0.3525], ["Ge", 0.9991, 0.7545, 0.3506], ["Ge", 0.2471, 0.493, 0.3517], ["Ge", 0.4936, 0.2484, 0.3522], ["Ge", 0.7532, 0.0009, 0.3491], ["Ge", 0.4941, 0.7466, 0.3501], ["Ge", 0.746, 0.494, 0.3516], ["Ge", 0.125, 0.125, 0.307], ["Ge", 0.375, 0.375, 0.307], ["Ge", 0.125, 0.625, 0.307], ["Ge", 0.375, 0.875, 0.307], ["Ge", 0.625, 0.125, 0.307], ["Ge", 0.875, 0.375, 0.307], ["Ge", 0.625, 0.625, 0.307], ["Ge", 0.875, 0.875, 0.307], ["Ge", 0.0, 0.0, 0.2632], ["Ge", 0.25, 0.25, 0.2632], ["Ge", 0.0, 0.5, 0.2632], ["Ge", 0.25, 0.75, 0.2632], ["Ge", 0.5, 0.0, 0.2632], ["Ge", 0.75, 0.25, 0.2632], ["Ge", 0.5, 0.5, 0.2632], ["Ge", 0.75, 0.75, 0.2632], ["Ge", 0.125, 0.375, 0.2193], ["Ge", 0.375, 0.125, 0.2193], ["Ge", 0.125, 0.875, 0.2193], ["Ge", 0.375, 0.625, 0.2193], ["Ge", 0.625, 0.375, 0.2193], ["Ge", 0.875, 0.125, 0.2193], ["Ge", 0.625, 0.875, 0.2193], ["Ge", 0.875, 0.625, 0.2193], ["Ge", 0.0, 0.25, 0.1755], ["Ge", 0.25, 0.0, 0.1755], ["Ge", 0.0, 0.75, 0.1755], ["Ge", 0.25, 0.5, 0.1755], ["Ge", 0.5, 0.25, 0.1755], ["Ge", 0.75, 0.0, 0.1755], ["Ge", 0.5, 0.75, 0.1755], ["Ge", 0.75, 0.5, 0.1755], ["Ge", 0.125, 0.125, 0.1316], ["Ge", 0.375, 0.375, 0.1316], ["Ge", 0.125, 0.625, 0.1316], ["Ge", 0.375, 0.875, 0.1316], ["Ge", 0.625, 0.125, 0.1316], ["Ge", 0.875, 0.375, 0.1316], ["Ge", 0.625, 0.625, 0.1316], ["Ge", 0.875, 0.875, 0.1316], ["Ge", 0.0001, 0.9992, 0.0875], ["Ge", 0.2513, 0.2504, 0.0873], ["Ge", 0.0037, 0.5, 0.0869], ["Ge", 0.2486, 0.7502, 0.0875], ["Ge", 0.5039, 0.9982, 0.0904], ["Ge", 0.7489, 0.2526, 0.0871], ["Ge", 0.507, 0.4945, 0.0854], ["Ge", 0.756, 0.746, 0.0867], ["Ge", 0.1395, 0.3856, 0.0423], ["Ge", 0.3777, 0.1179, 0.0477], ["Ge", 0.1178, 0.871, 0.0426], ["Ge", 0.385, 0.6307, 0.0459], ["Ge", 0.6318, 0.3711, 0.0375], ["Ge", 0.8784, 0.1293, 0.045], ["Ge", 0.6359, 0.8837, 0.0474], ["Ge", 0.8785, 0.619, 0.0404], ["Ge", 0.9912, 0.2737, 0.0061], ["Ge", 0.2734, 0.9733, 0.0063], ["Ge", 0.0215, 0.7259, 0.9959], ["Ge", 0.2555, 0.5285, 0.9991], ["Ge", 0.5025, 0.2273, 0.002], ["Ge", 0.7405, 0.0206, 0.0014], ["Ge", 0.5097, 0.7635, 0.0064], ["Ge", 0.775, 0.4846, 0.9926], ["O", 0.2148, 0.0535, 0.8701], ["O", 0.994, 0.6602, 0.8476], ["O", 0.4371, 0.3755, 0.7885], ["Zn", 0.1362, 0.4995, 0.5606], ["O", 0.1674, 0.1398, 0.6999], ["Ta", 0.8346, 0.4162, 0.5195], ["O", 0.4135, 0.4979, 0.7214], ["Zn", 0.9389, 0.0813, 0.8405], ["N", 0.7577, 0.8006, 0.488], ["O", 0.0962, 0.4036, 0.6126], ["Ta", 0.3179, 0.0993, 0.7255], ["O", 0.4885, 0.4917, 0.4896], ["Ta", 0.9554, 0.3176, 0.5995], ["O", 0.9113, 0.0061, 0.4895], ["O", 0.9175, 0.9153, 0.8584], ["O", 0.6241, 0.637, 0.4497], ["O", 0.1489, 0.6373, 0.9816], ["Ta", 0.5486, 0.1143, 0.5524], ["O", 0.3945, 0.3632, 0.9937], ["O", 0.9363, 0.9222, 0.7717], ["O", 0.0696, 0.0872, 0.7998], ["O", 0.558, 0.3859, 0.9274], ["O", 0.5892, 0.787, 0.7548], ["O", 0.731, 0.5427, 0.847], ["Zn", 0.3942, 0.8511, 0.9268], ["Zn", 0.6972, 0.7177, 0.8452], ["Ta", 0.2713, 0.7647, 0.8311], ["Ta", 0.3203, 0.1071, 0.9117], ["Zn", 0.0317, 0.2598, 0.6922], ["Ta", 0.6737, 0.4336, 0.8883], ["O", 0.3651, 0.8553, 0.9896], ["O", 0.7065, 0.0603, 0.545], ["Zn", 0.9065, 0.8329, 0.5119], ["Zn", 0.1605, 0.1743, 0.5387], ["O", 0.5966, 0.837, 0.6776], ["O", 0.106, 0.6164, 0.4566], ["O", 0.1099, 0.1273, 0.4613], ["Ta", 0.2319, 0.0275, 0.8119], ["Ta", 0.5187, 0.9001, 0.7923], ["O", 0.1803, 0.9275, 0.6246], ["N", 0.4309, 0.0014, 0.5405], ["N", 0.3615, 0.9086, 0.8164], ["N", 0.2972, 0.7535, 0.8935], ["O", 0.8724, 0.4, 0.7287], ["O", 0.2708, 0.2257, 0.4993], ["O", 0.3095, 0.5114, 0.9463], ["Zn", 0.6119, 0.0478, 0.9263], ["O", 0.9878, 0.2045, 0.8753], ["O", 0.5851, 0.0504, 0.7965], ["O", 0.7863, 0.267, 0.4883], ["Ta", 0.6914, 0.7287, 0.7115], ["Zn", 0.1284, 0.5309, 0.6482], ["O", 0.2694, 0.7577, 0.487], ["Ta", 0.5175, 0.3517, 0.7354], ["Zn", 0.7169, 0.9687, 0.4894], ["Ta", 0.437, 0.873, 0.6807], ["O", 0.795, 0.3274, 0.9022], ["O", 0.3445, 0.6848, 0.782], ["O", 0.2582, 0.2666, 0.9177], ["O", 0.4469, 0.1969, 0.9488], ["Ta", 0.1289, 0.7936, 0.592], ["O", 0.0357, 0.2207, 0.9573], ["Ta", 0.6475, 0.6754, 0.9335], ["Ta", 0.3471, 0.9953, 0.5981], ["N", 0.1354, 0.8458, 0.8193], ["Ta", 0.034, 0.0264, 0.7443], ["O", 0.4278, 0.2322, 0.7138], ["O", 0.0973, 0.409, 0.6999], ["O", 0.5056, 0.7416, 0.5316], ["O", 0.9292, 0.5824, 0.6889], ["O", 0.2164, 0.5954, 0.8441], ["Ta", 0.3906, 0.3609, 0.934], ["Zn", 0.3628, 0.5926, 0.892], ["O", 0.3519, 0.3568, 0.4483], ["O", 0.0223, 0.8164, 0.5506], ["O", 0.7507, 0.7642, 0.9013], ["O", 0.2368, 0.1211, 0.59], ["N", 0.7659, 0.5415, 0.9384], ["N", 0.3077, 0.1613, 0.7846], ["Zn", 0.1288, 0.0857, 0.639], ["N", 0.9906, 0.7532, 0.94], ["Ta", 0.3923, 0.8411, 0.5147], ["Ta", 0.3414, 0.3123, 0.8297], ["N", 0.6223, 0.0934, 0.4632], ["O", 0.177, 0.635, 0.596], ["Zn", 0.8789, 0.8736, 0.9188], ["O", 0.6253, 0.6441, 0.9929], ["Ta", 0.2989, 0.6089, 0.734], ["O", 0.8352, 0.8015, 0.7038], ["O", 0.2069, 0.9796, 0.7509], ["O", 0.0179, 0.758, 0.6372], ["Zn", 0.8072, 0.5607, 0.7934], ["Zn", 0.9273, 0.6003, 0.915], ["Ta", 0.6602, 0.1745, 0.8272], ["O", 0.7288, 0.5314, 0.5272], ["O", 0.355, 0.0264, 0.667], ["O", 0.6183, 0.3282, 0.8466], ["O", 0.9671, 0.4796, 0.7943], ["O", 0.4511, 0.9032, 0.4645], ["O", 0.4096, 0.1941, 0.8619], ["O", 0.8937, 0.3763, 0.9787], ["O", 0.0485, 0.9118, 0.6995], ["O", 0.7291, 0.5814, 0.7404], ["O", 0.6785, 0.0991, 0.8754], ["Ta", 0.3843, 0.367, 0.5062], ["Zn", 0.8171, 0.2547, 0.7551], ["O", 0.697, 0.6197, 0.6658], ["O", 0.8488, 0.3965, 0.6408], ["Zn", 0.8565, 0.1442, 0.5299], ["O", 0.4358, 0.9679, 0.7343], ["O", 0.4941, 0.1023, 0.606], ["O", 0.4171, 0.8557, 0.6234], ["O", 0.1792, 0.359, 0.83], ["Ta", 0.959, 0.3116, 0.9142], ["O", 0.2751, 0.443, 0.5371], ["O", 0.5436, 0.8026, 0.9516], ["O", 0.552, 0.5949, 0.8963], ["O", 0.7729, 0.9735, 0.9505], ["O", 0.3793, 0.4276, 0.8732], ["O", 0.2405, 0.0345, 0.9567], ["O", 0.4963, 0.2643, 0.5337], ["O", 0.8115, 0.7357, 0.8017], ["O", 0.6412, 0.2739, 0.7644], ["O", 0.8087, 0.3052, 0.5662], ["O", 0.9189, 0.4611, 0.4713], ["Ta", 0.959, 0.8034, 0.8174], ["O", 0.4513, 0.0022, 0.9102], ["O", 0.6329, 0.3954, 0.6945], ["O", 0.3555, 0.7419, 0.6999], ["O", 0.8164, 0.1726, 0.8093], ["O", 0.9699, 0.453, 0.553], ["O", 0.0042, 0.2034, 0.5548], ["Ta", 0.7768, 0.4793, 0.6845], ["Ta", 0.9971, 0.7558, 0.6951], ["Zn", 0.1499, 0.7398, 0.9205], ["O", 0.2726, 0.8608, 0.5608], ["Zn", 0.6464, 0.6707, 0.5125], ["O", 0.5744, 0.8241, 0.8376], ["O", 0.0087, 0.6908, 0.7526], ["O", 0.6226, 0.1142, 0.9838], ["O", 0.9957, 0.1941, 0.6379], ["Ta", 0.0235, 0.5149, 0.7367], ["N", 0.0234, 0.4602, 0.8938], ["Ta", 0.0845, 0.4994, 0.8395], ["O", 0.1503, 0.6332, 0.6959], ["O", 0.1786, 0.524, 0.7643], ["O", 0.9372, 0.1537, 0.7278]]}, "definitions": "The barrier for holes is the channel's valence edge less the insulator's, and that for electrons is the insulator's conduction edge less the channel's. By our own rule, the glass's valence edge passes over one filled level for every 20 anions, which in oxides usually puts it 0.2 to 0.7 eV under the highest, and with nitrogen can put it further. Its conduction edge passes over up to as many empty levels that are spread over fewer than ten atoms.", "run_times": ["r²SCAN and HSE06 on the channel's crystal in our DFT code (8 atoms): 44 s on 16 vCPUs (Intel Xeon).", "melt, quench and vibrations of the glass with PET-MAD, 6 runs (107 atoms): 2,557 to 2,796 s each on 4 vCPUs (AMD EPYC).", "r²SCAN relaxation of the glass in our DFT code, 6 runs (107 atoms): 301 to 805 s each on 16 vCPUs (AMD EPYC, Intel Xeon).", "levels of the glass in our DFT code, once with HSE06 and twice with dielectric-dependent PBE0, 6 runs (107 atoms): 282 to 691 s each on 16 vCPUs (AMD EPYC, Intel Xeon).", "melt and quench of the insulator on the channel with PET-MAD, 10 runs (235 atoms): 1,018 to 1,513 s each on 16 vCPUs (AMD EPYC).", "r²SCAN relaxation of the stack in our DFT code, 10 runs (235 atoms): 242 to 558 s each on 16 vCPUs (AMD EPYC, Intel Xeon)."]}